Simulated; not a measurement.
{"formula": "CsTl2NbS4", "space_group": "I-42m", "property": "orbital make-up of the electronic states", "method": {"name": "r²SCAN+rVV10, with Löwdin's projections of the states", "program": "our DFT code", "known_error": "In our tests on 61 crystals, our DFT code and VASP agreed within 0.05 eV on a centre and 1 point on a share nine times in ten, but another choice of orbitals often changes a share by 10 to 60% of itself, and typically moves a centre by 0.1 eV, or by 0.3 for an early metal's d and 0.7 for a metal's p."}, "notes": ["Our DFT code projects the states on free atoms' orbitals, made orthogonal by Löwdin's method, and our own script averages over energy, so counts and shares are approximate.", "A shell's centre is the mean energy of the middle 80% of its filled states, over all its element's atoms, and its marks are the means around their 10% and 90% points. Its count includes its share of the bonds, so a formally empty shell has one too.", "Energies are from the valence-band top, and states are counted down to −17 eV. A shell may have gaps between its marks, so its centre is a mean and needn't be a level. Weight in a distant band can pull a mark far out, and the centre too.", "The shares of the highest filled and the lowest empty state are means over any states that are degenerate with them. Those within 0.3 eV can differ, since a flatter band nearby can outweigh that state.", "The rest of the states lies in shells that aren't named, such as most elements' outer s, or in no orbital, as between the atoms. Most metals' empty p shells aren't projected on, so their neighbours' counts and shares take in part of that weight.", "The empty d shell of Cs isn't projected on, so the other atoms' shares take in part of that weight.", "These states are calculated without spin–orbit coupling, which would split Cs 5p and Tl 6p.", "The remaining notes are on the crystal's structure and ground state.", "The gap in r²SCAN+rVV10 is typically 20 to 30% too narrow, by our tests.", "With spin–orbit coupling a gap in r²SCAN+rVV10 is usually too narrow, so it needn't be nearer the real one than the gap without."], "structure": {"cell": {"a": 7.675, "c": 8.291}, "sites": [["Cs", "2a", 0, 0, 0], ["Tl", "4c", 0, 0.5, 0], ["Nb", "2b", 0, 0, 0.5], ["S", "8i", 0.1759, 0.1759, 0.3485]], "relaxed_in": "r²SCAN+rVV10", "starting_structure": "a calculated one from the Open Quantum Materials Database"}, "values": {"filled_shells": {"Cs 5p": {"electrons_per_atom": 5.9, "centre_eV": -7.4, "lower_mark_eV": -7.5, "upper_mark_eV": -6.8}, "Tl 6s": {"electrons_per_atom": 1.9, "centre_eV": -3.74, "lower_mark_eV": -5.3, "upper_mark_eV": -0.4}, "Tl 6p": {"electrons_per_atom": 0.9, "centre_eV": null, "lower_mark_eV": null, "upper_mark_eV": -0.8}, "Nb 4d": {"electrons_per_atom": 3.8, "centre_eV": null, "lower_mark_eV": null, "upper_mark_eV": -0.7}, "S 3p": {"electrons_per_atom": 4.6, "centre_eV": -1.51, "lower_mark_eV": -3.1, "upper_mark_eV": -0.5}}, "shares_within_0.3_eV_of_the_valence_band_top_percent": {"S 3p": 66, "Tl 6s": 21, "Nb 4d": 9, "Tl 6p": 1, "the rest": 3}, "shares_within_0.3_eV_of_the_conduction_band_bottom_percent": {"Nb 4d": 53, "S 3p": 22, "Tl 6p": 17, "the rest": 7}, "shares_of_the_highest_filled_state_percent": {"S 3p": 73, "Tl 6s": 19, "Nb 4d": 3, "Tl 6p": 2, "the rest": 3}, "shares_of_the_lowest_empty_state_percent": {"Nb 4d": 49, "Tl 6p": 28, "S 3p": 17, "the rest": 6}}, "ground_state": {"method": "r²SCAN+rVV10", "program": "our DFT code", "energy_above_hull_meV_per_atom": 19, "magnetic_order": "none"}, "notes_on_the_results": {"notes": ["Part of Tl 6p lies far down, among the s bands, which pull its lower mark down to −11.5 eV, and can pull its centre too, which comes out at −3.55 eV, so neither is given as a value.", "Part of Nb 4d lies far down, among the s bands, which pull its lower mark down to −8.4 eV, and can pull its centre too, which comes out at −2.38 eV, so neither is given as a value.", "The highest energy at which Cs 5p holds most of the states is −7.20 eV, and the next band begins 1.65 eV above that."]}, "run_times": {"this_property": ["Our DFT code, r²SCAN+rVV10 single point with density of states (8 atoms, 5×5×5 k-mesh, 10×10×10 k-mesh for the density of states): 23 s on 16 vCPUs (Intel Xeon)."]}}